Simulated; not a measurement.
{"formula": "Sc4GeS3", "space_group": "I4/mmm", "property": "relaxed structure and formation energy", "method": {"name": "r²SCAN", "program": "dft", "known_error": "On compounds other than oxides and halides in our tests, it missed measured formation enthalpies by 0.06 eV per atom and volumes by 1.6% on average. Its competing phases and elements may have used any of our builds. Put on one zero, their energies agreed within 0.13 meV per atom in nine of ten, but about one magnetic run in fifty ended in another state."}, "notes": ["A learned potential took the relaxation's first steps, and DFT finished it. No distortion of lower symmetry was looked for, except any that an order of spins or orbitals brings, so the crystal may be unstable against one.", "The hull is built from a list of measured and predicted phases of these elements, in the same method. Most of those were relaxed by a learned potential and then loosely by DFT, which in a few left the potential's cell as it was.", "In our tests the cohesive energies of 22 transition metals missed by 0.4 eV per atom on average, and a compound carries its elements' errors in proportion.", "The states at the Fermi level are averaged over about 0.1 eV.", "A label such as Sc1 counts that element's sites, in the structure's order.", "The formation energy is relative to hcp Sc (ferromagnetic in r²SCAN, unlike the real metal; the moments lower that metal by about 40 meV per Sc atom), diamond Ge and orthorhombic S₈.", "Our list of phases has no other structure of this formula, so none was compared."], "structure": {"cell": {"a": 5.289, "c": 10.602}, "sites": [["Sc", "4c", 0, 0.5, 0], ["Sc", "4e", 0, 0, 0.2484], ["Ge", "2a", 0, 0, 0], ["S", "2b", 0, 0, 0.5], ["S", "4d", 0, 0.5, 0.25]], "relaxed_in": "r²SCAN", "before_relaxation": {"source": "a calculated one from the Alexandria database", "space_group": "I4/mmm", "cell": {"a": 5.3, "c": 10.61}, "sites": [["Sc", "4c", 0, 0.5, 0], ["Sc", "4e", 0, 0, 0.2499], ["Ge", "2a", 0, 0, 0], ["S", "2b", 0, 0, 0.5], ["S", "4d", 0, 0.5, 0.25]]}}, "values": {"formation_energy_eV_per_atom": -1.856, "energy_above_hull_meV_per_atom": 0, "cohesive_energy_eV_per_atom": 5.46, "band_gap_eV": 0.0, "states_at_fermi_level_per_eV_per_atom": 0.37, "unenhanced_sommerfeld_coefficient_mJ_per_K2_per_mol_of_atoms": 0.87, "density_g_per_cm3": 3.9, "volume_Å3_per_atom": 18.54, "magnetic_order": "none", "dimensions_of_bonding": 3, "is_polar": false, "nearest_neighbours_Å": {"Sc–Ge": 2.63, "Sc–S": 2.64}, "neighbours": {"Sc1": "2 Ge at 2.64 Å and 4 S (2 at 2.64 and 2 at 2.65 Å)", "Sc2": "1 Ge at 2.63 Å and 5 S (4 at 2.64 and 1 at 2.67 Å)", "Ge": "6 Sc (2 at 2.63 and 4 at 2.64 Å) [octahedron]", "S1": "6 Sc (4 at 2.64 and 2 at 2.67 Å)", "S2": "6 Sc (4 at 2.64 and 2 at 2.65 Å)"}, "shortest_distances_of_other_pairs_Å": {"Sc–Sc": 3.73}, "lowest_mixture_of_other_formulas": [{"formula": "Sc3GeS2", "space_group": "Immm", "share_of_atoms": 0.75, "formation_energy_eV_per_atom": -1.76, "structure_is_from": "Alexandria"}, {"formula": "ScS", "space_group": "P6_3/mmc", "share_of_atoms": 0.25, "formation_energy_eV_per_atom": -2.123, "structure_is_by_analogy": true}], "energy_above_that_mixture_meV_per_atom": -6}, "notes_on_the_results": {"notes": ["Through its 4 S, Sc1 shares edges with 4 Sc, and corners with 12 Sc (Sc–S–Sc 90 to 180°). Through its 5 S, Sc2 shares edges with 8 Sc, and corners with 9 Sc (Sc–S–Sc 90 to 180°). That count leaves out Ge.", "The relaxed crystal is itself among the listed phases, one from Alexandria.", "No lower state came from starting with parallel or opposed spins."]}, "run_times": {"relaxation_and_ground_state": ["The learned potential PET-MAD, first guess at the structure, which DFT may not use (8 atoms): 11 s on 4 vCPUs (AMD EPYC).", "r²SCAN single point, 10 runs: from 6 s (8 atoms, 245 k-points, light settings) to 26 s (16 atoms, 128 k-points, spin-polarised, light settings) on 4 vCPUs (AMD EPYC), summing to 1.9 min.", "r²SCAN single point, 2 runs (16 atoms, 128 k-points, spin-polarised, light settings): 9 to 10 s each on 16 vCPUs (AMD EPYC).", "r²SCAN relaxation (8 atoms, 245 k-points, 5 steps): 13 s on 4 vCPUs (AMD EPYC).", "r²SCAN relaxation (8 atoms, 600 k-points, 4 steps): 7 s on 16 vCPUs (AMD EPYC).", "r²SCAN single point with band energies (8 atoms, 288 k-points, bands at 153 k-points): 15 s on 4 vCPUs (AMD EPYC).", "Together these used 17 vCPU-minutes."]}}